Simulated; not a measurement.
{"formula": "LaCuAu4Al2", "space_group": "R-3m", "property": "electric field gradients and quadrupole couplings", "method": {"name": "r²SCAN", "program": "dft", "known_error": "In our tests on 74 crystals, 83 quadrupole couplings of various elements lay typically 10% from the measured ones, and within 25% four times in five, though small ones can be far off."}, "notes": ["Spin–orbit coupling is left out, which can move the gradients at and beside Au. In our tests it moved some heavy elements' by next to nothing, and Bi's in Bi₂Se₃ by over half."], "caution": "Some of these results are doubtful; see the notes after them.", "structure": {"cell": {"a": 4.382, "c": 27.347}, "sites": [["La", "3a", 0, 0, 0], ["Cu", "3b", 0, 0, 0.5], ["Au", "6c", 0, 0, 0.1342], ["Au", "6c", 0, 0, 0.4024], ["Al", "6c", 0, 0, 0.2347]], "relaxed_in": "r²SCAN", "starting_structure": "a calculated one from the Alexandria database"}, "values": {"sites": null}, "ground_state": {"method": "r²SCAN", "program": "dft", "energy_above_hull_meV_per_atom": 72, "magnetic_order": "none"}, "notes_on_the_results": {"notes": ["The gradients are for atoms at rest. Vzz is the tensor's principal value of largest size, in 10²¹ V/m², and η its asymmetry. C_Q is the size of eQVzz/h, for ¹⁹⁷Au, which has spin 3/2 and Q = +547 mb (Stone, IAEA, INDC(NDS)-0833, 2021). A site's number counts its element's sites in the structure's order. None is given as a value, since a gradient at Au didn't settle.", "At Au1, Vzz = +5.67 along c (towards a neighbouring Al) and η = 0, so ¹⁹⁷Au has C_Q = 75.0 MHz and its NQR line at 37.5 MHz.", "The gradient at Au2 didn't settle, since its Vzz of about +0.56 changes by 0.21 on a coarser mesh of k-points.", "By Löwdin's projections, Au1's d orbitals hold 9.66 electrons, and dxy + dx²−y² − (dxz + dyz)/2 − dz² is 0.00, with z along the axis of Vzz. These counts move charge from anions to cations, so they compare only between sites with like neighbours, and to about 0.03 electron. A positive imbalance makes Vzz more positive, but uneven p orbitals, which aren't counted, often outweigh it.", "Vzz at other sites: La −0.13, Cu +1.46, Al +0.78. Vzz at La is unsure, since it changes much with the k-points.", "At another element's site that isn't called unsure, a coarser mesh of k-points may change the gradient by up to a quarter, or by 0.04 × 10²¹ V/m² where it is small."]}, "run_times": {"this_property": ["r²SCAN single point with electric field gradients, 2 runs (8 atoms, 800 eV cutoff): 26 s (1,350 k-points) and 46 s (2,700 k-points) on 16 vCPUs (AMD EPYC).", "r²SCAN single point (8 atoms, 722 k-points): 40 s on 4 vCPUs (Intel Xeon).", "Together these used 22 vCPU-minutes."]}}